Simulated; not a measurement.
{"formula": "KSnBi", "space_group": "P6_3mc", "property": "effective masses", "method": {"name": "r²SCAN+rVV10 without spin–orbit coupling or phonons, as the bare bands' conductivity masses, averaged over each edge's carriers at 300 K", "program": "The DFT code and BoltzTraP2 26.3.1", "known_error": "In our tests against HSE06 with spin–orbit coupling, r²SCAN's mean masses were 8% off for the electrons of 12 semiconductors and 13% off for the holes of nine, which were mostly too light."}, "notes": ["A carrier's mass is the harmonic mean over directions.", "The distance to the next band is the least at one k-point, among the states within 0.1 eV of the edge.", "Spin–orbit coupling on its heavy atoms can change the masses markedly.", "Coordinates of k are in the reciprocal axes of the conventional cell.", "The remaining notes are on the crystal's structure and ground state.", "Without spin–orbit coupling, the gap in r²SCAN+rVV10 of a compound of Pb, Bi or Po can be far wider than the real one, as it is in PbTe and Bi₂Te₃.", "With spin–orbit coupling a gap in r²SCAN+rVV10 is usually too narrow, so it needn't be nearer the real one than the gap without."], "caution": "Some of these results are doubtful; see the notes after them.", "structure": {"cell": {"a": 4.489, "c": 12.977}, "sites": [["K", "2b", "1/3", "2/3", 0], ["Sn", "2a", 0, 0, 0.1946], ["Bi", "2b", "1/3", "2/3", 0.3083]], "relaxed_in": "r²SCAN+rVV10", "starting_structure": "a calculated one from the Alexandria database"}, "values": {"electron_mass_mₑ": 0.14, "electron_masses_by_direction_mₑ": {"in the ab plane": 0.16, "along c": 0.11}, "electron_density_of_states_mass_mₑ": 0.18, "effective_density_of_conduction_states_at_300_K_per_cm3": 1.9e+18, "conduction_bottom_at": "Γ", "distance_to_the_next_conduction_band_eV": 0.47, "hole_mass_mₑ": 0.21, "hole_masses_by_direction_mₑ": {"in the ab plane": 0.41, "along c": 0.11}, "hole_density_of_states_mass_mₑ": 0.69, "effective_density_of_valence_states_at_300_K_per_cm3": 1.5e+19, "valence_top_at": "near k = (0.04, 0.03, 0)", "distance_to_the_next_valence_band_eV": 0.5}, "ground_state": {"method": "r²SCAN+rVV10", "program": "dft", "energy_above_hull_meV_per_atom": 0, "magnetic_order": "none"}, "notes_on_the_results": {"notes": ["Spin–orbit coupling may invert these bands, which would make these masses false.", "With spin–orbit coupling the conduction bottom is at a point near k = (0.34, 0, 0), so the electrons' masses may differ from these."]}, "run_times": {"this_property": ["r²SCAN+rVV10 single point with band energies, 3 runs (6 atoms, 147 k-points): from 7 s (bands at 1 k-point) to 27 s (bands at 83 k-points) on 4 vCPUs (Intel Xeon), summing to 49 s.", "r²SCAN+rVV10 single point with band energies, 4 runs (6 atoms, 147 k-points): from 7 s (bands at 114 k-points) to 21 s (bands at 320 k-points) on 16 vCPUs (Intel Xeon), summing to 54 s.", "BoltzTraP2, band interpolation and Boltzmann transport (6 atoms, 3 bands, 308 irreducible k-points): 19 s on 4 vCPUs (Intel Xeon).", "Together these used 19 vCPU-minutes."]}}